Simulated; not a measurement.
{"formula": "RbF", "space_group": "Fm-3m", "property": "an insulator's gap by GW with its levels iterated, and r²SCAN's screening held", "method": {"name": "evGW₀, starting from the crystal as relaxed in r²SCAN", "program": "VASP 6.6.1; our DFT code", "as_run": ["evGW₀, by VASP on top of our DFT code's G₀W₀, on the structure that r²SCAN relaxed in our DFT code, without spin–orbit coupling or phonons. The levels in G are iterated, while the orbitals and the screening stay r²SCAN's."], "by_quantity": ["band gap, least direct gap: evGW₀"], "in_general": "The quasiparticle levels are put back into the Green's function until they reproduce themselves, while the orbitals and the screening stay r²SCAN's. That suits s and p semiconductors, and fails where r²SCAN's bands are poor. Spin–orbit coupling and phonons are left out. On nine simple solids it missed measured gaps, with phonons' effect removed, by 0.1 eV on average and 0.4 at worst. Our DFT code calculates the first step and VASP the further cycles. Our own scripts extrapolate the first step in plane waves and k-points, add the cycles' change, and interpolate onto denser bands."}, "notes": ["evGW₀, by VASP on top of our DFT code's G₀W₀, on the structure that r²SCAN relaxed in our DFT code, without spin–orbit coupling or phonons. The levels in G are iterated, while the orbitals and the screening stay r²SCAN's.", "Convergence: the first step is our DFT code's, extrapolated in its k-mesh and basis. What the cycles add to it is VASP's, on 64 k-points with the screening cut off at 100 eV. The numerical error is about ±0.10 eV, its largest part from the first step's extrapolations."], "values": {"band_gap_by_evGW₀_in_eV": 10.39, "least_direct_gap_by_evGW₀_in_eV": 10.52}, "structure": {"cell": {"a": 5.636}, "sites": [["Rb", "4a", 0, 0, 0], ["F", "4b", 0.5, 0.5, 0.5]], "relaxed_in": "r²SCAN", "starting_structure": "a measured one from the Crystallography Open Database"}, "notes_on_the_results": {"notes": ["Band gap by evGW₀: 10.39 eV, indirect, from X to Γ. The least direct gap is 10.52 eV, at Γ.", "Between the two edge states r²SCAN gives a gap of 6.37 eV, one step of GW from it gives 9.87 and evGW₀ gives 10.39.", "One step keeps only the share Z of the correction, 0.80 at the top and 0.90 at the bottom, and iterating the levels restores part of the rest."], "on_the_method": {"caveats": ["The numerical error is about ±0.10 eV, its largest part from the first step's extrapolations."], "uncertainty_of_the_calculation": {"band gap": "0.1 eV"}}}, "run_times": {"this_calculation": ["Our DFT code, G₀W₀@r²SCAN quasiparticle energies with their ground state, 6 runs (2 atoms): from 1 s (2×2×2 k-mesh, 110 bands, 100 eV screening cutoff) to 2.5 min (2×2×2 k-mesh, 1,502 bands, 600 eV screening cutoff) on 4 vCPUs (Intel Xeon), summing to 3.4 min.", "Our DFT code, r²SCAN single point with band energies (2 atoms, 6×6×6 k-mesh, bands at 9 k-points): 1 s on 4 vCPUs (Intel Xeon)."]}}